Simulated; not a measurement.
{"formula": "SrV7O12", "space_group": "C2/m", "property": "band gap", "method": {"name": "HSE06, without phonons or spin–orbit coupling", "program": "The DFT code, with its own PAW data", "known_error": "In our tests on seven magnetic oxides of Ti or V, HSE06's gap was 0.9 to 2.2 eV wider than the measured one."}, "notes": ["HSE06 can hold up moments and open a false gap in a compound that is really a metal, as many with one d electron or a mixed valence are.", "The remaining notes are on the crystal's structure and ground state.", "r²SCAN+U can choose the wrong magnetic order, or give one to a crystal that really has none.", "With a U, an order of the d orbitals can distort a crystal far more than it really does."], "caution": "The crystal's structure or ground state is in some doubt; see the notes after the results.", "structure": {"cell": {"a": 10.556, "b": 7.486, "c": 7.453, "beta": 134.84}, "sites": [["Sr", "2a", 0, 0, 0], ["V", "2b", 0, 0.5, 0], ["V", "2c", 0, 0, 0.5], ["V", "2d", 0, 0.5, 0.5], ["V", "4e", 0.25, 0.25, 0], ["V", "4f", 0.25, 0.25, 0.5], ["O", "4i", 0.1804, 0, 0.4893], ["O", "4i", 0.1872, 0, 0.8748], ["O", "8j", 0.0079, 0.3111, 0.191], ["O", "8j", 0.1895, 0.3171, 0.6917]], "relaxed_in": "r²SCAN+U (U = 1 eV on V)", "starting_structure": "a guess, made by putting other elements into another crystal's structure, and relaxing or resizing it with learned potentials"}, "values": {"band_gap_eV": 0.83, "gap_type": null, "least_direct_gap_eV": null, "sizes_of_the_largest_moments_within_atomic_spheres_μB": {"V": 1.71}}, "ground_state": {"method": "r²SCAN+U", "program": "dft", "energy_above_hull_meV_per_atom": 107, "band_gap_eV": 0.0, "magnetic_order": "ferromagnetic"}, "notes_on_the_results": {"notes": ["By itself the majority spin has a gap of 0.83 eV, and the minority spin one of 4.27.", "The band edges were sought over the whole zone, but the least direct gap wasn't.", "HSE06's state is the lowest that the DFT code found in a search among other orbitals, spin states and valences, in the ground state's cell and magnetic order.", "It lies 3.9 meV per atom below the state that HSE06 reaches without a search, which over the whole zone has no gap, or one under 0.05 eV.", "Atoms of V whose moments are alike in size in r²SCAN+U, at about 1.28 μB, have from 1.04 to 1.57 μB in it.", "Its electrons have less symmetry than the structure, which wasn't relaxed in that state.", "A distortion would probably widen the gap.", "The search can miss a lower state, and doesn't try orders of the charges or orbitals that need a larger cell.", "The gap is from a k-mesh of 100 points, and changes by under 1% on one of 294.", "The structure was relaxed as a metal's, since r²SCAN+U leaves it no gap.", "The remaining notes are on the crystal's structure and ground state.", "The crystal's relaxation began in space group Im-3 with 20 atoms in the primitive cell, and didn't keep that symmetry.", "The crystal comes out as a metal with its U, which suits insulators: a U favours moments, and an order of charges or orbitals that would open a gap can be missed."]}, "run_times": {"this_property": ["HSE06 single point (20 atoms, 100 k-points, spin-polarised): 2.7 min on 16 vCPUs (Intel Xeon).", "HSE06 search for a lower state of the electrons (20 atoms, 100 k-points, spin-polarised): 16 min on 16 vCPUs (Intel Xeon).", "HSE06 single point with a search for the band edges (20 atoms, 100 k-points, spin-polarised): 72 s on 16 vCPUs (Intel Xeon).", "HSE06 single point with a search for the band edges, on a denser k-mesh (20 atoms, 294 k-points, spin-polarised): 5.0 min on 16 vCPUs (Intel Xeon).", "HSE06 single point, repeated for the band edges of the state without a search (20 atoms, 100 k-points, spin-polarised): 3.0 min on 16 vCPUs (Intel Xeon).", "HSE06 single point for the band edges of the state without a search (20 atoms, 100 k-points, spin-polarised): 83 s on 16 vCPUs (Intel Xeon).", "Together these used 7.7 vCPU-hours."]}}